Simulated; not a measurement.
{"formula": "Sr3GaSb3", "space_group": "P2_1/c", "property": "electric field gradients and quadrupole couplings", "method": {"name": "r²SCAN+rVV10", "program": "dft", "known_error": "In our tests on 74 crystals, 83 quadrupole couplings of various elements lay typically 10% from the measured ones, and within 25% four times in five, though small ones can be far off."}, "notes": ["The gradients are for atoms at rest. Vzz is the tensor's principal value of largest size. A coupling is the size of eQVzz/h, for the isotope's tabulated quadrupole moment Q (Stone, IAEA, INDC(NDS)-0833, 2021). A site's number counts its element's sites in the structure's order.", "Spin–orbit coupling is left out, which can move the gradients at and beside Sb. In our tests it moved some heavy elements' by next to nothing, and Bi's in Bi₂Se₃ by over half.", "The remaining notes are on the crystal's structure and ground state.", "Without spin–orbit coupling, a narrow gap in r²SCAN+rVV10 of a compound of Sb, Te, Hg or Tl can be too wide as well as too narrow.", "With spin–orbit coupling a gap in r²SCAN+rVV10 is usually too narrow, so it needn't be nearer the real one than the gap without."], "caution": "Some of these results are doubtful; see the notes after them.", "values": {"sites": {"Sr1": {"Vzz_1e21_V_per_m2": -3.87, "asymmetry": 0.5, "isotope": "87Sr", "quadrupole_coupling_size_MHz": 28.6, "highest_NQR_line_MHz": 4.66}, "Sr2": {"Vzz_1e21_V_per_m2": 1.5, "asymmetry": 0.61, "isotope": "87Sr", "quadrupole_coupling_size_MHz": 11.1, "highest_NQR_line_MHz": 1.79}, "Sr3": {"Vzz_1e21_V_per_m2": 1.16, "asymmetry": 0.29, "isotope": "87Sr", "quadrupole_coupling_size_MHz": 8.57, "highest_NQR_line_MHz": 1.42}, "Sr4": {"Vzz_1e21_V_per_m2": -1.67, "asymmetry": 0.3, "isotope": "87Sr", "quadrupole_coupling_size_MHz": 12.3, "highest_NQR_line_MHz": 2.04}, "Sr5": {"Vzz_1e21_V_per_m2": -3.34, "asymmetry": 0.36, "isotope": "87Sr", "quadrupole_coupling_size_MHz": 24.6, "highest_NQR_line_MHz": 4.06}, "Sr6": {"Vzz_1e21_V_per_m2": 1.85, "asymmetry": 0.84, "isotope": "87Sr", "quadrupole_coupling_size_MHz": 13.7, "highest_NQR_line_MHz": 2.14}, "Ga1": {"Vzz_1e21_V_per_m2": 2.39, "asymmetry": 0.9, "isotope": "69Ga", "quadrupole_coupling_size_MHz": 9.86, "highest_NQR_line_MHz": 5.56}, "Ga2": {"Vzz_1e21_V_per_m2": -2.96, "asymmetry": 0.93, "isotope": "69Ga", "quadrupole_coupling_size_MHz": 12.3, "highest_NQR_line_MHz": 6.96}, "Sb1": {"Vzz_1e21_V_per_m2": 28.9, "asymmetry": 0.06, "Vzz_axis": "towards a neighbouring Ga", "isotope": "121Sb", "quadrupole_coupling_size_MHz": 380, "highest_NQR_line_MHz": 114}, "Sb2": {"Vzz_1e21_V_per_m2": 28.2, "asymmetry": 0.05, "Vzz_axis": "towards a neighbouring Ga", "isotope": "121Sb", "quadrupole_coupling_size_MHz": 370, "highest_NQR_line_MHz": 111}, "Sb3": {"Vzz_1e21_V_per_m2": -21.8, "asymmetry": 0.97, "isotope": "121Sb", "quadrupole_coupling_size_MHz": 286, "highest_NQR_line_MHz": 76.0}, "Sb4": {"Vzz_1e21_V_per_m2": 24.1, "asymmetry": 0.48, "Vzz_axis": "towards a neighbouring Ga", "isotope": "121Sb", "quadrupole_coupling_size_MHz": 316, "highest_NQR_line_MHz": 91.2}, "Sb5": {"Vzz_1e21_V_per_m2": -26.8, "asymmetry": 0.65, "Vzz_axis": "at 87° to its shortest bond (to Ga)", "isotope": "121Sb", "quadrupole_coupling_size_MHz": 352, "highest_NQR_line_MHz": 98.7}, "Sb6": {"Vzz_1e21_V_per_m2": 25.4, "asymmetry": 0.25, "Vzz_axis": "towards a neighbouring Ga", "isotope": "121Sb", "quadrupole_coupling_size_MHz": 333, "highest_NQR_line_MHz": 98.8}}}, "structure": {"cell": {"a": 11.739, "b": 14.505, "c": 13.486, "beta": 124.99}, "sites": [["Sr", "4e", 0.079, 0.0674, 0.1644], ["Sr", "4e", 0.1366, 0.7496, 0.6588], ["Sr", "4e", 0.139, 0.0711, 0.6817], ["Sr", "4e", 0.3517, 0.5756, 0.0242], ["Sr", "4e", 0.381, 0.5953, 0.5382], ["Sr", "4e", 0.4029, 0.2174, 0.5906], ["Ga", "4e", 0.1289, 0.2451, 0.3215], ["Ga", "4e", 0.3717, 0.0909, 0.1885], ["Sb", "4e", 0.1101, 0.7414, 0.8996], ["Sb", "4e", 0.1147, 0.0905, 0.426], ["Sb", "4e", 0.1547, 0.0994, 0.9492], ["Sb", "4e", 0.3513, 0.5673, 0.7747], ["Sb", "4e", 0.3659, 0.2377, 0.3197], ["Sb", "4e", 0.3913, 0.5931, 0.2959]], "relaxed_in": "r²SCAN+rVV10", "starting_structure": "a measured one from the Crystallography Open Database"}, "ground_state": {"method": "r²SCAN+rVV10", "program": "dft", "energy_above_hull_meV_per_atom": 0, "magnetic_order": "none"}, "notes_on_the_results": {"notes": ["By Löwdin's projections, Sb1's p orbital along the axis of Vzz holds 1.06 electrons, and the two across it 1.42 each on average; Sb2's p orbital along the axis of Vzz holds 1.07 electrons, and the two across it 1.41 each on average; Sb5's p orbital along the axis of Vzz holds 1.46 electrons, and the two across it 1.13 each on average. These counts move charge from anions to cations, so they compare only between sites with like neighbours, and to about 0.03 electron. In our tests such counts followed large changes of a gradient, but not always those of about 10%.", "Where the asymmetry is near 1, Vzz's sign and axis say little.", "The remaining notes are on the crystal's structure and ground state.", "The ground state's band edges weren't searched for again with spin–orbit coupling, so its gap with that may be too wide."]}, "run_times": {"this_property": ["r²SCAN+rVV10 single point with electric field gradients (56 atoms, 24 k-points): 76 s on 16 vCPUs (AMD EPYC).", "r²SCAN+rVV10 single point (56 atoms, 24 k-points): 2.5 min on 16 vCPUs (AMD EPYC).", "Together these used 59 vCPU-minutes."]}}